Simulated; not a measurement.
{"material": "amorphous Ge₁₈Nb₁₁La₇Te₆₄ oxide", "family": "optical oxide films and glasses", "design": {"base": "Te", "second": "La", "second_percent": 7, "third": "Ge", "third_percent": 18, "fourth": "Nb", "fourth_percent": 11}, "nominal_atomic_percent": {"Ge": 5.96, "La": 2.32, "Nb": 3.64, "O": 66.89, "Te": 21.19}, "method": "One cell of this glass, which learned potentials quenched from the melt and DFT then relaxed. One cell's values scatter about the glass's. Springs kept the hot anions from pairing. So fast a quench leaves more disorder than a real glass has, and the composition may really crystallise or unmix. VASP then calculated the cells in r²SCAN+rVV10 at one k-point, without spin. A cell counts as relaxed if no force is over 0.15 eV/Å. A learned potential proposes how the ions follow a strain or a field, and directions in which it slides are pinned. That can leave one cell's modulus a fifth too high. The moduli are Voigt's averages, an upper bound. Neighbours are counted within 1.32 times the cation's usual distance to its three nearest anions, and their means are over the cations. The mean bond length averages each kind of bond's median. The formation energy is from the elements' crystals and molecules, whose runs had their own cutoff and k-meshes, with no correction. The electrons' responses are plain r²SCAN's. The spectrum is of independent electrons on a finer mesh, with the empty bands raised by HSE06's shift. Tauc's line is fitted where α is 30,000 to 200,000 per cm, and no gap is given where it ends well below the cells' lowest transitions. The index is at 633 nm, from ε∞ in a finite field, with that spectrum's dispersion.", "check_against_measurements": {"summary": "Against measurements on dense films and bulk glasses of oxides and oxynitrides, this method's mean error, and its root-mean-square error in a change, were: density 1% low and 5% (45 cases); Young's modulus 18% low and 21% (29 cases); index 1% high and 3% (34 cases); dielectric constant κ 3% low and 37% (76 cases); Tauc gap 13% low and 23% (31 cases, and 1 with no value). Over amorphous materials of all sorts, they were 1% high and 2% for 50 bond lengths, and 1% high and 13% for 53 coordination numbers. No formation energy or thermal conductivity was compared.", "properties": {"density": {"bar": "met", "least_change_taken_as_resolved": "12%"}, "Young's modulus": {"bar": "missed, with an error in a change of 21% (23% among films), against a bar of 11% and 64% for predicting no change", "least_change_taken_as_resolved": "26%"}, "refractive index": {"bar": "missed, with an error in a change of 4.1% among films, against a bar of 3.5% and 19% for predicting no change", "least_change_taken_as_resolved": "7%"}, "dielectric constant κ": {"bar": "missed, with an error in a change of 37% (45% among films), against a bar of 15% and 90% for predicting no change", "least_change_taken_as_resolved": "57%"}, "Tauc gap": {"bar": "missed, with an error in a change of 23%, against a bar of 9% and 39% for predicting no change", "least_change_taken_as_resolved": "26%"}, "mean bond length": {"bar": "missed, with an error in a change of 2.7% among films, against a bar of 2% and 22% for predicting no change", "least_change_taken_as_resolved": "4%"}, "mean coordination number": {"bar": "missed, with an error in a change of 13% (15% among films), against a bar of 10% and 69% for predicting no change", "least_change_taken_as_resolved": "17%"}}}, "atoms_in_the_cell": {"Ge": 6, "La": 2, "Nb": 4, "O": 67, "Te": 21}, "density_g_per_cm3": 5.143, "youngs_modulus_gpa": 50.697, "mean_coordination": 4.515, "mean_bond_length_angstrom": 1.984, "formation_energy_ev_per_atom": -1.606, "static_dielectric_constant": 21.666, "refractive_index": 2.071, "tauc_gap_ev": 3.866, "bulk_modulus_gpa": 33.005, "shear_modulus_gpa": 20.377, "electronic_dielectric_constant": 4.071, "hse06_gap_between_levels_at_gamma_ev": 3.516, "failures": [], "structure_from_the_learned_potential": {"cubic_cell_side_angstrom": 11.542, "positions_angstrom": {"Ge": [[9.753, 1.103, 9.527], [2.588, 3.896, 6.262], [4.666, 4.557, 4.015], [8.789, 5.5, 1.429], [6.577, 9.194, 6.038], [3.938, 10.702, 10.537]], "La": [[6.063, 1.468, 8.708], [11.143, 5.078, 5.389]], "Nb": [[1.69, 10.613, 2.861], [7.835, 6.181, 4.577], [6.833, 4.673, 10.154], [2.482, 7.216, 3.566]], "O": [[2.287, 3.177, 7.831], [4.254, 9.434, 0.183], [10.88, 2.955, 4.055], [7.559, 8.223, 10.547], [2.364, 11.331, 10.27], [9.705, 4.064, 1.959], [6.929, 7.799, 5.022], [3.114, 6.375, 0.304], [3.186, 5.501, 4.057], [9.452, 9.362, 0.709], [3.063, 8.227, 5.023], [7.262, 3.32, 2.14], [10.132, 9.858, 6.877], [1.019, 2.16, 9.728], [0.504, 10.878, 1.284], [6.011, 0.864, 2.306], [6.184, 5.16, 4.588], [4.273, 3.904, 5.782], [10.76, 0.461, 8.229], [5.179, 8.208, 7.015], [7.557, 5.36, 0.237], [10.365, 0.296, 10.982], [3.439, 11.242, 2.133], [4.724, 2.884, 3.408], [1.691, 6.121, 9.568], [6.887, 1.154, 6.164], [1.693, 3.125, 4.928], [1.877, 8.816, 2.494], [7.842, 5.69, 6.69], [10.018, 2.829, 9.594], [10.336, 8.108, 2.668], [5.085, 5.1, 10.966], [4.305, 0.994, 6.888], [5.085, 0.236, 11.497], [2.667, 10.905, 4.632], [8.135, 0.647, 9.263], [8.806, 4.385, 4.449], [10.561, 5.817, 7.567], [11.147, 3.077, 6.984], [2.899, 3.772, 1.111], [6.101, 3.929, 8.255], [4.877, 10.605, 9.023], [1.205, 5.978, 2.388], [7.123, 9.529, 7.728], [0.25, 10.178, 4.042], [10.079, 6.391, 0.63], [4.069, 7.47, 2.509], [6.362, 6.407, 8.805], [1.707, 5.377, 6.507], [1.02, 8.872, 6.632], [0.611, 7.303, 4.49], [5.321, 10.321, 5.404], [3.542, 8.213, 9.128], [9.579, 6.823, 5.043], [1.292, 11.283, 6.902], [3.888, 5.539, 8.22], [9.81, 1.228, 1.965], [7.99, 6.386, 2.694], [8.607, 5.105, 9.325], [9.855, 0.657, 5.033], [1.008, 1.073, 3.134], [7.994, 10.152, 5.274], [3.979, 2.033, 9.709], [10.44, 8.203, 10.2], [0.867, 4.721, 11.472], [5.094, 5.025, 2.146], [6.872, 2.933, 10.516]], "Te": [[5.584, 8.65, 8.859], [2.523, 1.341, 8.773], [5.16, 10.707, 1.569], [10.924, 8.08, 0.793], [5.245, 0.729, 5.307], [4.934, 6.546, 1.01], [8.942, 2.797, 3.295], [10.726, 8.584, 4.473], [8.909, 6.499, 8.103], [5.57, 2.664, 1.68], [8.936, 9.396, 10.369], [2.707, 9.817, 6.192], [5.659, 5.481, 7.24], [1.153, 4.215, 1.757], [8.834, 11.429, 6.407], [0.037, 3.618, 8.721], [2.538, 6.905, 8.073], [0.116, 10.214, 7.962], [0.385, 1.577, 4.889], [2.803, 4.797, 10.758], [11.335, 1.071, 0.923]]}}, "structure_relaxed_by_dft": {"cubic_cell_side_angstrom": 11.602, "positions_angstrom": {"Ge": [[9.829, 0.997, 9.672], [2.687, 3.848, 6.275], [4.659, 4.602, 3.924], [8.922, 5.368, 1.534], [6.641, 9.19, 6.169], [3.658, 11.242, 10.33]], "La": [[6.091, 1.346, 8.662], [11.207, 5.016, 5.528]], "Nb": [[1.703, 10.705, 2.963], [7.866, 6.181, 4.54], [7.074, 4.513, 10.199], [2.638, 7.335, 3.441]], "O": [[2.99, 3.242, 7.886], [3.785, 9.868, 11.519], [10.793, 2.874, 4.304], [7.029, 8.992, 11.024], [1.951, 11.416, 9.861], [9.742, 3.896, 2.109], [7.123, 7.821, 5.137], [3.427, 6.498, 11.589], [3.13, 5.521, 3.897], [9.37, 9.419, 0.851], [3.071, 8.364, 4.961], [7.293, 3.232, 2.124], [10.28, 9.916, 7.101], [1.148, 2.827, 9.809], [0.386, 10.943, 1.46], [5.956, 0.775, 2.213], [6.119, 5.382, 4.489], [4.316, 4.004, 5.664], [11.038, 0.457, 8.497], [5.242, 8.173, 7.054], [8.11, 5.231, 0.023], [10.287, 0.202, 11.2], [3.346, 11.423, 2.1], [4.776, 2.896, 3.366], [1.789, 6.17, 9.346], [6.939, 1.0, 6.267], [1.591, 3.081, 5.111], [2.001, 8.957, 2.461], [8.051, 5.724, 6.635], [10.038, 2.715, 10.047], [10.474, 8.487, 2.774], [5.475, 5.017, 11.059], [4.328, 0.851, 6.823], [4.962, 0.418, 11.452], [2.782, 11.04, 4.672], [8.233, 0.573, 9.221], [8.667, 4.315, 4.498], [10.682, 6.209, 7.489], [11.057, 3.325, 7.417], [2.769, 3.992, 1.025], [6.211, 3.823, 8.288], [4.806, 10.662, 9.008], [1.487, 6.445, 2.015], [7.014, 9.629, 7.9], [0.504, 10.03, 4.311], [10.412, 6.287, 1.237], [4.22, 7.51, 2.384], [6.741, 6.245, 8.865], [1.76, 5.302, 6.579], [1.177, 8.801, 6.889], [0.718, 7.167, 4.44], [5.454, 10.278, 5.363], [3.379, 8.404, 8.926], [9.734, 6.698, 4.682], [1.331, 11.201, 6.975], [4.168, 5.734, 8.393], [9.726, 1.145, 2.12], [7.913, 6.301, 2.601], [8.954, 4.917, 9.083], [9.999, 0.423, 5.047], [0.86, 1.03, 3.304], [8.154, 10.083, 5.503], [3.764, 1.475, 9.59], [9.805, 7.802, 10.616], [0.923, 5.146, 11.378], [5.102, 5.012, 2.063], [6.981, 2.759, 10.495]], "Te": [[5.383, 8.79, 8.92], [2.117, 1.635, 8.622], [4.929, 10.752, 1.291], [10.847, 8.14, 0.91], [5.34, 0.611, 5.296], [5.142, 6.509, 0.934], [8.863, 2.715, 3.406], [10.939, 8.458, 4.606], [8.955, 6.567, 8.114], [5.593, 2.557, 1.655], [8.746, 9.433, 10.622], [2.766, 9.894, 6.211], [5.829, 5.433, 7.358], [1.123, 4.669, 1.624], [9.006, 11.399, 6.517], [11.113, 4.009, 9.131], [2.703, 6.913, 7.843], [0.249, 10.181, 8.169], [0.285, 1.497, 5.034], [2.782, 4.945, 10.64], [11.231, 1.029, 1.065]]}}, "run_times": ["melt and quench on the learned potential PET-MAD-S 1.6 (with VASP's single points, to correct its pressure), 6 runs (99 to 102 atoms): 4,005 to 7,535 s each on 4 vCPUs (Intel Xeon).", "r²SCAN+rVV10 relaxation in VASP, 6 runs (99 to 102 atoms): 1,220 to 4,174 s each on 16 vCPUs (AMD EPYC, Intel Xeon).", "r²SCAN response to a field in VASP, 4 runs (99 to 100 atoms): 1,862 to 4,398 s each on 16 vCPUs (AMD EPYC, Intel Xeon).", "r²SCAN+rVV10 force constants in VASP, 4 runs (99 to 100 atoms): 1,294 to 1,734 s each on 16 vCPUs (AMD EPYC).", "r²SCAN+rVV10 elastic constants in VASP, 6 runs (99 to 102 atoms): 1,435 to 2,657 s each on 16 vCPUs (AMD EPYC, Intel Xeon).", "HSE06 levels in VASP, 4 runs (99 to 100 atoms): 318 to 396 s each on 16 vCPUs (AMD EPYC, Intel Xeon).", "r²SCAN optical spectrum in VASP, 4 runs (99 to 100 atoms): 735 to 1,150 s each on 16 vCPUs (Intel Xeon)."]}